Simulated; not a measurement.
{"title": "Li dissolved in ε-TaN", "series": ["Guests in ε-TaN, between the sites", "Guests in ε-TaN, on the Ta site", "Li in conducting nitrides, between the sites", "Li in conducting nitrides, on a metal's site"], "method": "Plane-wave PAW DFT in our DFT code, in a neutral periodic cell of the ideal crystal, of fixed size, at 0 K, with no zero-point energy or spin–orbit coupling. The learned potential PET-OMat-S 1.0 proposed starting structures, and gives none of the values. r²SCAN relaxed them with quicker settings: a 2×2×2 k-mesh, a smearing of 0.2 eV, coarser grids, larger cores for a host's late metals, and plane waves that fade out around 390 eV. r²SCAN's energies are single points at those structures, on a 5×4×4 mesh (interpolated from a coarser one) with that cutoff at 510 eV and a search for lower electronic and magnetic states, and are extrapolated from a smearing of 0.1 eV to none. PBEsol, RPBE and optB86b-vdW gave single points on the coarse mesh, with spin only where r²SCAN has moments and with those structures stretched to each one's own lattice, and take r²SCAN's correction for the mesh. Tantalum has 13 valence electrons.", "definitions": "A solution energy is that of putting one guest atom in the crystal, and is positive where that costs energy. The guest comes from body-centred cubic Li. A removed host atom goes to a reservoir at either of two limits. Each is where the host meets that pure element (body-centred cubic Ta; N₂ gas) or, if that comes first, where the other element's vacancies cost nothing. Each method has its own limits, which are named as in r²SCAN. These are outer bounds, which ignore antisites, the host's other compounds and any that the guest would form. A relaxation volume is by how much the defect would swell the crystal at a fixed shape (which the bulk modulus also assumes), from the cell's pressure. The strain energy is roughly what that swelling would take off the solution energy, and hasn't been taken off. A route's highest saddle includes the making of any vacancy, and so is its activation energy in equilibrium, along its easiest direction. Routes and sites that aren't listed aren't compared, and may be lower.", "known_errors": "These solution energies haven't been checked against measurements. Interstitials' barriers in compounds haven't been checked against measurements. In compounds, activation energies were on average 51% off the measured ones, and 9 of 10 were too high. That misses our mark for the values. In tests, a final mesh 1.6 times as dense moved 9 solution energies by 0.03 eV on average (0.9% of their size, and 0.06 eV at most). Cells of twice the size moved 15 solution energies by 0.05 eV on average (1.4% of their size, and 0.19 eV at most). VASP in our DFT code's place moved 9 solution energies by 0.01 eV on average (0.3% of their size, and 0.03 eV at most).", "doubts": ["Some of these results are doubtful; see the notes after them."], "host": {"name": "ε-TaN", "structure": "the hexagonal ε phase", "space_group": "P-62m (189)", "r²SCAN lattice constants, Å": [5.201, 5.201, 2.909], "r²SCAN bulk modulus, GPa": 324, "supercell": "270 sites, at least 14.55 Å from their images", "formation energy, eV per atom": {"r²SCAN": -1.35, "PBEsol": -1.34, "RPBE": -0.98, "optB86b-vdW": -1.34}, "r²SCAN mean Bader charges, e": {"Ta": 1.72, "N": -1.72}, "r²SCAN chemical potentials, in eV from the pure elements'": {"Ta-rich": {"Ta": 0.0, "N": -2.7}, "N-rich": {"Ta": -2.7, "N": 0.0}}}, "sites": {"on the Ta site": {"solution energy, eV": {"against pure Ta": {"r²SCAN": 0.64, "PBEsol": 0.8, "RPBE": 0.36, "optB86b-vdW": 0.66}, "Ta-rich": {"r²SCAN": 0.64, "PBEsol": 0.8, "RPBE": 0.36, "optB86b-vdW": 0.66}, "N-rich": {"r²SCAN": -2.06, "PBEsol": -1.89, "RPBE": -1.61, "optB86b-vdW": -2.02}}, "agreement": "r²SCAN, PBEsol, RPBE and optB86b-vdW put its value against pure Ta from 0.36 to 0.80 eV, a spread of 69% of r²SCAN's value.", "in r²SCAN": {"guest's nearest atoms' distances, Å": {"N": [2.2, 2.2, 2.2, 2.2, 2.2, 2.21], "Ta": [2.84, 2.84]}, "guest's Bader charge, e": 0.89, "guest's Bader volume, Å³": 2.9, "guest's moment, μB": 0.0, "relaxation volume, Å³": -2.8, "those distances in the perfect crystal, Å": {"N": [2.16, 2.16, 2.16, 2.16, 2.16, 2.16]}, "guest's distance from the site, Å": 0.01, "largest move of a host atom, Å": 0.07, "strain energy of the fixed cell, eV": 0.0, "atoms around the guest (x y z from it, Å)": "N -0.55 -1.53 -1.48; N -0.55 -1.53 1.49; N -1.05 1.24 -1.48; N 1.60 0.30 -1.48; N -1.05 1.24 1.49; N 1.60 0.30 1.49; Ta 0.00 0.00 -2.84; Ta 0.00 0.00 2.84; Ta 0.00 -2.94 0.00; Ta -2.54 1.48 0.00; Ta 2.56 1.47 0.00; Ta -2.57 -1.50 -1.44; Ta 2.59 -1.48 -1.44; Ta -2.57 -1.50 1.45; Ta 2.59 -1.48 1.45; Ta -0.01 2.98 -1.44; Ta -0.01 2.98 1.45", "each Wyckoff site's energy over the lowest, with the quicker settings, eV": [["1a", 1.05], ["2d", 0.0]]}}, "added, as an interstitial": {"solution energy, eV": {"r²SCAN": 4.81, "PBEsol": 4.7, "RPBE": 4.75, "optB86b-vdW": 4.65}, "agreement": "r²SCAN, PBEsol, RPBE and optB86b-vdW put it from 4.65 to 4.81 eV, a spread of 3% of r²SCAN's value.", "in r²SCAN": {"form": "The guest lies off the sites, 1.49 Å from the nearest.", "guest's nearest atoms' distances, Å": {"N": [1.63, 1.84, 1.84], "Ta": [1.96]}, "guest's Bader charge, e": 0.76, "guest's Bader volume, Å³": 2.0, "guest's moment, μB": 0.0, "relaxation volume, Å³": 7.1, "atoms around the guest (x y z from it, Å)": "N 0.81 -1.41 0.00; N -1.82 -0.27 0.00; N 1.15 1.44 0.00; Ta -0.98 1.70 0.00; Ta -0.84 -1.63 1.49; Ta 1.83 -0.08 1.49; Ta -0.84 -1.63 -1.49; Ta 1.83 -0.08 -1.49; N 0.76 -1.31 2.92; N 0.76 -1.31 -2.92; Ta -0.85 1.47 2.90; Ta -0.85 1.47 -2.90; N -1.40 -3.08 0.00; N 3.37 -0.32 0.00; N -1.84 -0.32 2.90; N 1.20 1.44 2.90; N -1.84 -0.32 -2.90; N 1.20 1.44 -2.90", "strain energy of the fixed cell, eV": 0.02}}}, "compared": {"Ta-rich": {"lowest of these sites": {"r²SCAN": "Ta site", "PBEsol": "Ta site", "RPBE": "Ta site", "optB86b-vdW": "Ta site"}, "each route's highest saddle over the guest on its lowest site, eV": {"as an interstitial": {"r²SCAN": 5.29, "PBEsol": 4.94, "RPBE": 5.35, "optB86b-vdW": 4.99}, "by Ta vacancies": {"r²SCAN": 7.42, "PBEsol": 7.64, "RPBE": 6.47, "optB86b-vdW": 7.39}}, "lowest of these routes": {"r²SCAN": "as an interstitial", "PBEsol": "as an interstitial", "RPBE": "as an interstitial", "optB86b-vdW": "as an interstitial"}}, "N-rich": {"lowest of these sites": {"r²SCAN": "Ta site", "PBEsol": "Ta site", "RPBE": "Ta site", "optB86b-vdW": "Ta site"}, "each route's highest saddle over the guest on its lowest site, eV": {"as an interstitial": {"r²SCAN": 7.99, "PBEsol": 7.63, "RPBE": 7.32, "optB86b-vdW": 7.67}, "by Ta vacancies": {"r²SCAN": 4.72, "PBEsol": 4.95, "RPBE": 4.51, "optB86b-vdW": 4.71}}, "lowest of these routes": {"r²SCAN": "by Ta vacancies", "PBEsol": "by Ta vacancies", "RPBE": "by Ta vacancies", "optB86b-vdW": "by Ta vacancies"}}}, "notes_on_the_results": {"doubts": ["The route as an interstitial has doubts, which its own record lists.", "The route by Ta vacancies has doubts, which its own record lists."]}, "run_times": ["r²SCAN relaxation of the perfect supercell, in our DFT code (270 atoms): 568 s on 16 vCPUs (AMD EPYC).", "r²SCAN single points at the full cutoff, on the fine mesh with a search for lower electronic states, and on the coarse mesh, in our DFT code (270 atoms): 63 s on one H200.", "single points in PBEsol, RPBE, optB86b-vdW, in our DFT code, 3 runs (270 to 271 atoms): 982 to 5,609 s each on 8 vCPUs (AMD EPYC, Intel Xeon).", "relaxations of a reference crystal or molecule in each functional, in our DFT code, 8 runs (1 to 6 atoms): 4 to 84 s each on 8 vCPUs (AMD EPYC, Intel Xeon).", "a search for single sites' forms with the learned potential PET-OMat-S 1.0, which only proposes structures (270 atoms): 351 s on 4 vCPUs (AMD EPYC).", "r²SCAN relaxations of one site, in our DFT code (270 atoms): 1,238 s on 8 vCPUs (AMD EPYC).", "r²SCAN single points at the full cutoff, on the fine mesh with a search for lower electronic states, and on the coarse mesh, in our DFT code, 4 runs (270 to 271 atoms): 75 to 96 s each on one H100.", "a search for forms and paths with the learned potential PET-OMat-S 1.0, which only proposes structures (271 atoms): 2,330 s on 8 vCPUs (Intel Xeon).", "a stretch of the search for the lowest path, which is many r²SCAN relaxations and elastic bands, in our DFT code, 8 runs (271 atoms): 2 to 8,418 s each on 16 vCPUs (AMD EPYC, AMD EPYC 9755, Intel Xeon)."]}